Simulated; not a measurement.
{"formula": "LaTaIr2Al", "space_group": "I-4m2", "property": "Mössbauer parameters", "of": {"nucleus": "193Ir"}, "method": {"name": "r²SCAN", "program": "dft", "known_error": "These runs use's own PAW data, which differ from the ground state's."}, "notes": ["Spin–orbit coupling is left out, which can move the gradients at and beside Ta and Ir. In our tests it moved some heavy elements' by next to nothing, and Bi's in Bi₂Se₃ by over half.", "Where the asymmetry is near 1, the signs and Vzz's axis say little."], "caution": "The crystal's structure or ground state is in some doubt; see the notes after the results.", "structure": {"cell": {"a": 4.198, "c": 11.322}, "sites": [["La", "2a", 0, 0, 0], ["Ta", "2c", 0, 0.5, 0.25], ["Ir", "4e", 0, 0, 0.3828], ["Al", "2d", 0, 0.5, 0.75]], "relaxed_in": "r²SCAN", "starting_structure": "a calculated one from the Alexandria database"}, "values": {"sites": {"Ir": {"isomer_shift_mm_per_s": 2.16, "quadrupole_splitting_mm_per_s": 3.97, "Vzz_1e21_V_per_m2": 22.4, "asymmetry": 0.98}}}, "ground_state": {"method": "r²SCAN", "program": "dft", "energy_above_hull_meV_per_atom": 13, "magnetic_order": "none"}, "notes_on_the_results": {"notes": ["The parameters are for atoms at rest. Velocities are for the γ ray of 73 keV. The splitting has the sign of eQVzz, for the ground level's tabulated quadrupole moment Q of +751 mb (Stone, IAEA, INDC(NDS)-0833, 2021).", "At Ir the asymmetry is so near 1 that the quadrupole splitting and Vzz have no sign.", "By Löwdin's projections in the DFT code, Ir's d orbitals hold 8.00 electrons, and dxy + dx²−y² − (dxz + dyz)/2 − dz² is +0.12, with z along the axis of Vzz. These counts move charge from anions to cations, so they compare only between sites with like neighbours, and to about 0.03 electron. A positive imbalance makes Vzz more positive, but uneven p orbitals, which aren't counted, often outweigh it.", "The isomer shift is against Ir metal, from the density at the nucleus by a straight line that is fitted to the measured shifts of 7 sites. So few sites make the known error itself unsure, and five of them are complex ions, which we calculated in salts of our own choice.", "The remaining notes are on the crystal's structure and ground state.", "Spin–orbit coupling takes the ground state's density of states at the Fermi level from 1.20 to 0.93 per eV per atom. So large a change may come from a sharp peak, and is then unreliable."]}, "run_times": {"this_property": ["r²SCAN single point with electric field gradients (5 atoms, 4,000 k-points): 2.0 min on 4 vCPUs (Intel Xeon).", "r²SCAN single point with electric field gradients on a coarser k-mesh as a check (5 atoms, 1,944 k-points): 53 s on 4 vCPUs (Intel Xeon).", "r²SCAN single point (5 atoms, 864 k-points): 14 s on 4 vCPUs (AMD EPYC).", "Together these used 13 vCPU-minutes."]}}